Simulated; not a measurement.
{"formula": "Pb2CoNpO8", "space_group": "Cmmm", "property": "Bader charges", "method": {"name": "r²SCAN+U (U = 2.3 eV on Co and 1 eV on Np), with Bader's analysis of the density", "program": "our DFT code", "known_error": "In our tests on over 100 crystals, our DFT code's and VASP's mean charges of an element differed by 0.01 e in the median, and by about 0.3 e at most, in perchlorates, where our DFT code's match a calculation with all the electrons."}, "notes": ["A Bader charge is not an oxidation state: in a salt it's usually smaller, and in an alloy it also counts how the atoms share the space.", "Our own script averages the atoms' charges, and gives any maximum of the density on a bond between two like atoms of a non-metal or metalloid to those atoms.", "The values leave out spin–orbit coupling.", "The remaining notes are on the crystal's structure and ground state.", "The ground state's moments on neptunium are the spins alone, without the orbital moments that spin–orbit coupling brings. The real moments on neptunium, and their order, may be quite different, or they may vanish.", "In our tests on oxides, the gap in r²SCAN with a U missed measured ones by 0.5 eV on average, and was about as often too wide as too narrow.", "r²SCAN+U can choose the wrong magnetic order, or give one to a crystal that really has none."], "values": {"mean_charges_e": {"Pb": 2.18, "Co": 1.48, "Np": 2.87, "O": -1.09}, "mean_basin_volumes_Å3": {"Pb": 13.9, "Co": 9.8, "Np": 14.0, "O": 13.8}}, "structure": {"cell": {"a": 7.045, "b": 7.092, "c": 6.495}, "sites": [["Pb", "4k", 0, 0, 0.2415], ["Co", "2b", 0.5, 0, 0], ["Np", "2c", 0.5, 0, 0.5], ["O", "4g", 0.2059, 0, 0], ["O", "4h", 0.1933, 0, 0.5], ["O", "8n", 0, 0.3144, 0.2636]], "relaxed_in": "r²SCAN+U (U = 2.3 eV on Co and 1 eV on Np)", "starting_structure": "a calculated one from the Alexandria database"}, "ground_state": {"method": "r²SCAN+U", "program": "our DFT code", "energy_above_hull_meV_per_atom": 60, "magnetic_order": "antiferromagnetic"}, "run_times": {"this_property": ["Our DFT code, r²SCAN+U single point with Bader charges (24 atoms, 128 k-points, spin-polarised): 82 s on 16 vCPUs (Intel Xeon)."]}}